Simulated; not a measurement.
{"material": "amorphous Al₀.₉Ga₀.₁O₁.₅ on Si", "family": "amorphous insulators on silicon, germanium and other cubic channels", "design": {"channel": "Si", "host": "Al", "guest": "Ga", "share": 0.1, "nitrogen": 0}, "what": "one periodic stack of amorphous Al₀.₉Ga₀.₁O₁.₅ and Si(001), with two interfaces", "formula": "Al49Ga5O97Si88", "method": "A stack is periodic, with two abrupt interfaces on Si(001), and has no native oxide, interlayer, hydrogen or fixed charge. The insulator has just enough extra anions to take the electrons of the faces' cut bonds. The insulator was melted and quenched between the faces by the learned potential PET-MAD, with every mass set to 25 u, under restraints that keep the channel whole, its back bonds free of anions, the anions apart and the film unpolarised. Then r²SCAN relaxed it for up to about eight steps at one k-point, with the channel's inner planes held, and lined up the two sides by the potentials at their atoms. The insulator's edges are medians over 6 cells of the glass alone, which PET-MAD quenched and r²SCAN relaxed. They are from PBE0 with 1/ε∞ of exact exchange, in one snapshot of PET-MAD's zero-point and 300 K vibrations. The channel's edges are HSE06's at r²SCAN's lattice, with the valence edge raised as spin–orbit coupling raises r²SCAN's. The code is our DFT code, but for the channel's lattice and spin–orbit shift and the glass's ε∞, which are VASP's.", "check_against_measurements": {"summary": "This method failed its check, against internal photoemission from one group on 12 channels and photoemission from seven groups on silicon. Between channels, a change in the insulator's conduction edge over the channel's valence edge was 0.68 eV off (root mean square), where 0.5 was allowed and predicting no change gives 0.70. A change of insulator was 0.69 eV off for electrons, against 0.64, and 0.87 for holes, against 0.92. Without silica, both were about twice as far off as predicting no change. Against internal photoemission, the conduction edges of insulators other than silica lay 0.5 eV too low on silicon, on average, and 0.5 eV too high on germanium. Barriers for holes were 0.7 eV too high on average, and Al₂O₃'s and HfO₂'s on silicon 0.9 to 2.3 eV too high. Nine of the alloy channels weren't compared, SiGe among them. The channel's gap, which the barrier for electrons subtracts, is unchecked, as are the density, the permittivity and the bonds.", "properties": {}}, "caveats": ["The potential feels no long-range field, and it sets where the ions near the interface end up, and so the interface's dipole. Melting eight pairs again in r²SCAN moved their mean barriers by up to 0.7 eV, and the standard errors leave that out.", "A stack has a gap if r²SCAN gives it over 0.3 eV at its one k-point. The others are averaged in, and the mean is unsound if they are the majority.", "By our own rule, a cell is partly crystallised if its cations' strongest Bragg peak is over half a perfect crystal's. Glassy ones have 0.15 to 0.4 of it, and some lie between.", "The hybrid's gaps of these glasses can miss those of real films by about 2 eV either way. Silica's is 9.9 eV against a measured 8.9 (Afanas'ev and Stesmans, 2000)."], "why_null": "On silicon, melts by this potential put the conduction edges of Al₂O₃, AlN and ZrO₂ 0.9 to 1.7 eV below those from internal photoemission, so such melts' barriers are left null where the cations are mostly Al or mostly Zr.", "against_photoemission": "This very pair wasn't compared. In the check's Al₂O₃ on Si, the insulator's conduction edge over the channel's valence edge is 1.37 eV below the median of 4 series of measurements (whose values span 0.6 eV), and the barrier for holes is 1.87 eV above the median of 6 series of measurements (whose values span 1.0 eV). This design may miss by another amount.", "this_stack": {"electron_barrier_ev": null, "hole_barrier_ev": null, "r2scan_gap_at_one_k_point_ev": 0.524}, "mean_of_all_stacks": {"electron_barrier_ev": null, "hole_barrier_ev": null, "percent_with_a_gap": 80.0}, "partly_crystallised": false, "strongest_bragg_peak_of_the_cations": 0.242, "mean_atom_of_the_channel_faces": {"bonds_to_insulator_anions": 2.062, "bonds_to_insulator_cations": 0.062, "bonds_along_the_face": 0.0, "share_with_under_four_bonds": 0.0}, "largest_force_left_ev_angstrom": 0.079, "quench_ps": 14.4, "structure_from_learned_potential": {"lattice_angstrom": [[10.88, 0.0, 0.0], [0.0, 10.88, 0.0], [0.0, 0.0, 30.894]], "sites_fractional": [["Si", 0.039, 0.016, 0.4402], ["Si", 0.2398, 0.2333, 0.4385], ["Si", 0.9552, 0.4525, 0.4494], ["Si", 0.2611, 0.7357, 0.4495], ["Si", 0.5615, 0.0394, 0.442], ["Si", 0.7577, 0.2479, 0.4303], ["Si", 0.5336, 0.5155, 0.4432], ["Si", 0.7327, 0.7341, 0.4401], ["Si", 0.1198, 0.3765, 0.4005], ["Si", 0.3914, 0.1258, 0.3994], ["Si", 0.1442, 0.8673, 0.3999], ["Si", 0.3816, 0.6204, 0.4003], ["Si", 0.6295, 0.3805, 0.393], ["Si", 0.8896, 0.1159, 0.3944], ["Si", 0.6333, 0.8794, 0.3954], ["Si", 0.878, 0.6168, 0.4015], ["Si", 0.0042, 0.2528, 0.3521], ["Si", 0.2589, 0.0004, 0.3544], ["Si", 0.0048, 0.7482, 0.3564], ["Si", 0.2491, 0.5016, 0.3553], ["Si", 0.5012, 0.2533, 0.3519], ["Si", 0.7559, 0.0003, 0.351], ["Si", 0.4991, 0.7519, 0.3539], ["Si", 0.7559, 0.5054, 0.3515], ["Si", 0.125, 0.125, 0.3081], ["Si", 0.375, 0.375, 0.3081], ["Si", 0.125, 0.625, 0.3081], ["Si", 0.375, 0.875, 0.3081], ["Si", 0.625, 0.125, 0.3081], ["Si", 0.875, 0.375, 0.3081], ["Si", 0.625, 0.625, 0.3081], ["Si", 0.875, 0.875, 0.3081], ["Si", 0.0, 0.0, 0.2641], ["Si", 0.25, 0.25, 0.2641], ["Si", 0.0, 0.5, 0.2641], ["Si", 0.25, 0.75, 0.2641], ["Si", 0.5, 0.0, 0.2641], ["Si", 0.75, 0.25, 0.2641], ["Si", 0.5, 0.5, 0.2641], ["Si", 0.75, 0.75, 0.2641], ["Si", 0.125, 0.375, 0.2201], ["Si", 0.375, 0.125, 0.2201], ["Si", 0.125, 0.875, 0.2201], ["Si", 0.375, 0.625, 0.2201], ["Si", 0.625, 0.375, 0.2201], ["Si", 0.875, 0.125, 0.2201], ["Si", 0.625, 0.875, 0.2201], ["Si", 0.875, 0.625, 0.2201], ["Si", 0.0, 0.25, 0.1761], ["Si", 0.25, 0.0, 0.1761], ["Si", 0.0, 0.75, 0.1761], ["Si", 0.25, 0.5, 0.1761], ["Si", 0.5, 0.25, 0.1761], ["Si", 0.75, 0.0, 0.1761], ["Si", 0.5, 0.75, 0.1761], ["Si", 0.75, 0.5, 0.1761], ["Si", 0.125, 0.125, 0.1321], ["Si", 0.375, 0.375, 0.1321], ["Si", 0.125, 0.625, 0.1321], ["Si", 0.375, 0.875, 0.1321], ["Si", 0.625, 0.125, 0.1321], ["Si", 0.875, 0.375, 0.1321], ["Si", 0.625, 0.625, 0.1321], ["Si", 0.875, 0.875, 0.1321], ["Si", 0.9944, 0.0034, 0.0882], ["Si", 0.2464, 0.2557, 0.0894], ["Si", 0.9892, 0.505, 0.0861], ["Si", 0.2413, 0.7615, 0.0883], ["Si", 0.4967, 0.0016, 0.0872], ["Si", 0.7426, 0.2641, 0.0868], ["Si", 0.494, 0.5086, 0.0867], ["Si", 0.7511, 0.7481, 0.0857], ["Si", 0.1245, 0.3824, 0.0457], ["Si", 0.3638, 0.1294, 0.0453], ["Si", 0.1137, 0.8806, 0.0421], ["Si", 0.3661, 0.6423, 0.0444], ["Si", 0.6185, 0.3942, 0.0397], ["Si", 0.8759, 0.1385, 0.0464], ["Si", 0.6314, 0.8826, 0.0429], ["Si", 0.859, 0.6184, 0.0359], ["Si", 0.0196, 0.2399, 0.0024], ["Si", 0.2195, 0.0296, 0.9999], ["Si", 0.0105, 0.7322, 0.9977], ["Si", 0.2242, 0.5315, 0.003], ["Si", 0.5072, 0.2387, 0.0037], ["Si", 0.7315, 0.044, 0.0022], ["Si", 0.4999, 0.7614, 0.0005], ["Si", 0.6972, 0.5308, 0.9789], ["Al", 0.8508, 0.9814, 0.7654], ["Al", 0.2683, 0.4553, 0.906], ["O", 0.9207, 0.4999, 0.6781], ["O", 0.3163, 0.0154, 0.6266], ["O", 0.7583, 0.6249, 0.9354], ["O", 0.646, 0.412, 0.7393], ["O", 0.6941, 0.3517, 0.6455], ["Al", 0.1525, 0.9002, 0.844], ["Ga", 0.0443, 0.6089, 0.6777], ["O", 0.1604, 0.6505, 0.4736], ["O", 0.1594, 0.3202, 0.9011], ["O", 0.4784, 0.8786, 0.7999], ["Al", 0.9411, 0.8519, 0.6807], ["O", 0.9573, 0.3049, 0.9605], ["O", 0.6608, 0.1509, 0.4541], ["Al", 0.3995, 0.9156, 0.6613], ["Al", 0.3896, 0.9515, 0.917], ["O", 0.5571, 0.8984, 0.6433], ["O", 0.3663, 0.1131, 0.8868], ["Al", 0.4921, 0.4188, 0.7176], ["Al", 0.2773, 0.9603, 0.5742], ["Al", 0.3352, 0.161, 0.7185], ["O", 0.4966, 0.1392, 0.8024], ["O", 0.8517, 0.2518, 0.7021], ["O", 0.3627, 0.7621, 0.6633], ["Al", 0.0301, 0.7669, 0.5868], ["Al", 0.9123, 0.1127, 0.6709], ["O", 0.3387, 0.2318, 0.6699], ["O", 0.9971, 0.91, 0.8722], ["O", 0.7245, 0.1683, 0.7829], ["O", 0.4237, 0.5586, 0.7309], ["Al", 0.4365, 0.849, 0.7471], ["Al", 0.6768, 0.484, 0.7939], ["Al", 0.8763, 0.3667, 0.6525], ["O", 0.2015, 0.1877, 0.7515], ["O", 0.9892, 0.4903, 0.501], ["O", 0.9144, 0.8618, 0.5625], ["O", 0.9249, 0.0014, 0.7158], ["Al", 0.2035, 0.34, 0.7803], ["O", 0.1952, 0.5431, 0.6825], ["Al", 0.5522, 0.3477, 0.9155], ["O", 0.1568, 0.9551, 0.785], ["Ga", 0.4158, 0.4286, 0.5377], ["O", 0.9159, 0.2221, 0.8689], ["O", 0.0056, 0.9665, 0.4876], ["Al", 0.5061, 0.5516, 0.8541], ["Al", 0.3332, 0.6094, 0.7717], ["O", 0.2972, 0.7594, 0.7514], ["O", 0.1456, 0.8694, 0.5698], ["O", 0.7738, 0.0978, 0.6373], ["O", 0.5528, 0.4837, 0.5743], ["O", 0.0591, 0.3006, 0.8012], ["O", 0.5638, 0.77, 0.7208], ["Al", 0.8005, 0.5505, 0.8875], ["Al", 0.1425, 0.8101, 0.76], ["O", 0.8754, 0.6836, 0.8629], ["O", 0.3647, 0.272, 0.5668], ["Al", 0.7584, 0.2147, 0.8394], ["Al", 0.768, 0.8084, 0.5375], ["O", 0.2825, 0.9766, 0.9567], ["O", 0.5191, 0.4379, 0.8076], ["O", 0.4016, 0.9944, 0.7164], ["Al", 0.6313, 0.6253, 0.5687], ["O", 0.1033, 0.3099, 0.5532], ["O", 0.9239, 0.4459, 0.8792], ["O", 0.8892, 0.3976, 0.5886], ["O", 0.3512, 0.7961, 0.4861], ["O", 0.3018, 0.2943, 0.8247], ["O", 0.7098, 0.9433, 0.571], ["O", 0.9792, 0.5505, 0.803], ["O", 0.4332, 0.9279, 0.5624], ["Ga", 0.2345, 0.1997, 0.8706], ["O", 0.9559, 0.97, 0.6398], ["O", 0.997, 0.7361, 0.6408], ["Al", 0.507, 0.1144, 0.86], ["Al", 0.9927, 0.322, 0.9076], ["Al", 0.7174, 0.7821, 0.7467], ["O", 0.6762, 0.4237, 0.9398], ["Al", 0.601, 0.0812, 0.7598], ["O", 0.5268, 0.7044, 0.8802], ["O", 0.7727, 0.042, 0.9517], ["O", 0.5455, 0.986, 0.8913], ["O", 0.592, 0.7547, 0.5396], ["Al", 0.6533, 0.1906, 0.6531], ["O", 0.8633, 0.8225, 0.7797], ["O", 0.471, 0.2664, 0.9536], ["O", 0.4654, 0.4618, 0.6625], ["O", 0.4887, 0.8321, 0.9513], ["O", 0.1871, 0.5544, 0.8741], ["O", 0.6107, 0.2421, 0.871], ["O", 0.1179, 0.6294, 0.9883], ["Al", 0.7356, 0.2756, 0.7386], ["Al", 0.2296, 0.2349, 0.5349], ["O", 0.9699, 0.786, 0.9513], ["O", 0.0449, 0.6215, 0.5627], ["O", 0.2019, 0.0752, 0.5439], ["Ga", 0.3788, 0.1861, 0.6173], ["O", 0.2803, 0.5179, 0.5423], ["O", 0.2852, 0.2837, 0.4852], ["O", 0.214, 0.505, 0.7832], ["Al", 0.6217, 0.735, 0.9257], ["O", 0.6324, 0.6378, 0.6296], ["Al", 0.0497, 0.992, 0.5399], ["O", 0.74, 0.838, 0.9077], ["O", 0.5392, 0.9733, 0.4876], ["O", 0.044, 0.7642, 0.7187], ["Al", 0.9827, 0.2574, 0.5821], ["O", 0.7888, 0.6341, 0.555], ["O", 0.2862, 0.4784, 0.9601], ["O", 0.3965, 0.6413, 0.8218], ["O", 0.8492, 0.3442, 0.4583], ["O", 0.7813, 0.7913, 0.6912], ["O", 0.9455, 0.1031, 0.5646], ["O", 0.6108, 0.131, 0.0014], ["O", 0.7341, 0.6348, 0.7782], ["O", 0.981, 0.2376, 0.6393], ["O", 0.5434, 0.1336, 0.6152], ["Al", 0.1279, 0.5891, 0.8254], ["Al", 0.4781, 0.8483, 0.5135], ["Al", 0.4292, 0.7898, 0.8433], ["Al", 0.9129, 0.5253, 0.5535], ["O", 0.4026, 0.3028, 0.7454], ["Al", 0.9005, 0.8012, 0.9021], ["Ga", 0.3466, 0.6008, 0.6756], ["O", 0.1171, 0.134, 0.9849], ["O", 0.6117, 0.1759, 0.7108], ["O", 0.7935, 0.3645, 0.8061], ["O", 0.124, 0.7486, 0.8147], ["Al", 0.1436, 0.5615, 0.5198], ["Al", 0.9449, 0.3987, 0.822], ["O", 0.9434, 0.0721, 0.7987], ["Al", 0.8755, 0.6802, 0.8057], ["Al", 0.5941, 0.4728, 0.6298], ["O", 0.6293, 0.6297, 0.4548], ["O", 0.6732, 0.5262, 0.8532], ["Al", 0.4473, 0.2976, 0.8005], ["O", 0.7858, 0.8026, 0.4824], ["O", 0.5826, 0.6438, 0.9768], ["O", 0.4346, 0.4439, 0.8904], ["Al", 0.6328, 0.7673, 0.6663], ["O", 0.3063, 0.8721, 0.8704], ["O", 0.1261, 0.0856, 0.8486], ["O", 0.6896, 0.949, 0.756], ["Al", 0.9456, 0.0611, 0.8566], ["Al", 0.0988, 0.1114, 0.7884], ["O", 0.5009, 0.4477, 0.4879], ["Al", 0.7037, 0.9918, 0.9052], ["O", 0.1355, 0.129, 0.4496], ["Al", 0.8511, 0.9997, 0.5956], ["Al", 0.5665, 0.9801, 0.5929], ["O", 0.7745, 0.0534, 0.859]]}, "structure_after_r2scan": {"lattice_angstrom": [[10.88, 0.0, 0.0], [0.0, 10.88, 0.0], [0.0, 0.0, 30.894]], "sites_fractional": [["Si", 0.0382, 0.0154, 0.4396], ["Si", 0.2393, 0.2306, 0.4385], ["Si", 0.9514, 0.4472, 0.4472], ["Si", 0.2567, 0.7328, 0.448], ["Si", 0.5595, 0.0355, 0.4412], ["Si", 0.7549, 0.2441, 0.4292], ["Si", 0.5312, 0.5124, 0.4411], ["Si", 0.7308, 0.7295, 0.4386], ["Si", 0.1192, 0.3738, 0.4007], ["Si", 0.3904, 0.1239, 0.3996], ["Si", 0.1422, 0.8669, 0.3997], ["Si", 0.3788, 0.6178, 0.3998], ["Si", 0.6283, 0.3776, 0.3922], ["Si", 0.8887, 0.1137, 0.3944], ["Si", 0.6328, 0.8775, 0.395], ["Si", 0.8774, 0.6138, 0.4011], ["Si", 0.0028, 0.2508, 0.352], ["Si", 0.2578, 0.9997, 0.3541], ["Si", 0.0037, 0.7473, 0.3558], ["Si", 0.2474, 0.4996, 0.3546], ["Si", 0.4993, 0.2511, 0.3515], ["Si", 0.7552, 0.9992, 0.3506], ["Si", 0.4978, 0.7506, 0.3536], ["Si", 0.7545, 0.5037, 0.351], ["Si", 0.125, 0.125, 0.3081], ["Si", 0.375, 0.375, 0.3081], ["Si", 0.125, 0.625, 0.3081], ["Si", 0.375, 0.875, 0.3081], ["Si", 0.625, 0.125, 0.3081], ["Si", 0.875, 0.375, 0.3081], ["Si", 0.625, 0.625, 0.3081], ["Si", 0.875, 0.875, 0.3081], ["Si", 0.0, 0.0, 0.2641], ["Si", 0.25, 0.25, 0.2641], ["Si", 0.0, 0.5, 0.2641], ["Si", 0.25, 0.75, 0.2641], ["Si", 0.5, 0.0, 0.2641], ["Si", 0.75, 0.25, 0.2641], ["Si", 0.5, 0.5, 0.2641], ["Si", 0.75, 0.75, 0.2641], ["Si", 0.125, 0.375, 0.2201], ["Si", 0.375, 0.125, 0.2201], ["Si", 0.125, 0.875, 0.2201], ["Si", 0.375, 0.625, 0.2201], ["Si", 0.625, 0.375, 0.2201], ["Si", 0.875, 0.125, 0.2201], ["Si", 0.625, 0.875, 0.2201], ["Si", 0.875, 0.625, 0.2201], ["Si", 0.0, 0.25, 0.1761], ["Si", 0.25, 0.0, 0.1761], ["Si", 0.0, 0.75, 0.1761], ["Si", 0.25, 0.5, 0.1761], ["Si", 0.5, 0.25, 0.1761], ["Si", 0.75, 0.0, 0.1761], ["Si", 0.5, 0.75, 0.1761], ["Si", 0.75, 0.5, 0.1761], ["Si", 0.125, 0.125, 0.1321], ["Si", 0.375, 0.375, 0.1321], ["Si", 0.125, 0.625, 0.1321], ["Si", 0.375, 0.875, 0.1321], ["Si", 0.625, 0.125, 0.1321], ["Si", 0.875, 0.375, 0.1321], ["Si", 0.625, 0.625, 0.1321], ["Si", 0.875, 0.875, 0.1321], ["Si", 0.9959, 0.0007, 0.0885], ["Si", 0.2476, 0.2539, 0.0893], ["Si", 0.9899, 0.5033, 0.0862], ["Si", 0.2426, 0.7592, 0.0885], ["Si", 0.4971, 0.0006, 0.0873], ["Si", 0.7439, 0.262, 0.0867], ["Si", 0.4962, 0.506, 0.0864], ["Si", 0.7511, 0.7471, 0.086], ["Si", 0.1226, 0.3781, 0.0458], ["Si", 0.3642, 0.1259, 0.0449], ["Si", 0.1145, 0.8766, 0.0422], ["Si", 0.3644, 0.6362, 0.0445], ["Si", 0.6179, 0.3879, 0.0385], ["Si", 0.8742, 0.1327, 0.0467], ["Si", 0.6297, 0.8786, 0.043], ["Si", 0.8614, 0.6189, 0.0362], ["Si", 0.0188, 0.2327, 0.0036], ["Si", 0.2196, 0.0245, 0.0007], ["Si", 0.0135, 0.7285, 0.9979], ["Si", 0.2225, 0.5256, 0.0033], ["Si", 0.5083, 0.2313, 0.0035], ["Si", 0.7316, 0.0367, 0.0022], ["Si", 0.5, 0.7527, 0.0016], ["Si", 0.7041, 0.528, 0.9817], ["Al", 0.8502, 0.9609, 0.7659], ["Al", 0.2661, 0.4418, 0.907], ["O", 0.9161, 0.4853, 0.6771], ["O", 0.3092, 0.9987, 0.6254], ["O", 0.7628, 0.6226, 0.9378], ["O", 0.6417, 0.3947, 0.7399], ["O", 0.6856, 0.3361, 0.6447], ["Al", 0.1483, 0.8846, 0.8448], ["Ga", 0.0378, 0.596, 0.6768], ["O", 0.1546, 0.6489, 0.4726], ["O", 0.156, 0.3066, 0.9014], ["O", 0.4723, 0.8647, 0.7991], ["Al", 0.9346, 0.8374, 0.6803], ["O", 0.9535, 0.2949, 0.9614], ["O", 0.6572, 0.1486, 0.4536], ["Al", 0.3919, 0.9, 0.6604], ["Al", 0.3876, 0.9385, 0.9185], ["O", 0.5495, 0.883, 0.6423], ["O", 0.3633, 0.1019, 0.8875], ["Al", 0.4885, 0.4039, 0.718], ["Al", 0.2717, 0.9463, 0.5723], ["Al", 0.3287, 0.1466, 0.7186], ["O", 0.4943, 0.1251, 0.804], ["O", 0.8445, 0.2378, 0.7009], ["O", 0.3585, 0.7459, 0.6634], ["Al", 0.0234, 0.7547, 0.586], ["Al", 0.9048, 0.0986, 0.6704], ["O", 0.3301, 0.2142, 0.6695], ["O", 0.9915, 0.8927, 0.8714], ["O", 0.7202, 0.1568, 0.7834], ["O", 0.4159, 0.5411, 0.7317], ["Al", 0.4287, 0.8326, 0.7466], ["Al", 0.6709, 0.4671, 0.795], ["Al", 0.8695, 0.3522, 0.6519], ["O", 0.1961, 0.1736, 0.7521], ["O", 0.9849, 0.4844, 0.4994], ["O", 0.9076, 0.8488, 0.5619], ["O", 0.9178, 0.9864, 0.7153], ["Al", 0.1951, 0.3258, 0.7813], ["O", 0.1884, 0.5305, 0.6805], ["Al", 0.5553, 0.3423, 0.9156], ["O", 0.1511, 0.9392, 0.7851], ["Ga", 0.405, 0.4149, 0.5331], ["O", 0.9145, 0.2081, 0.869], ["O", 0.0009, 0.9611, 0.4863], ["Al", 0.5011, 0.54, 0.8544], ["Al", 0.3274, 0.5938, 0.7728], ["O", 0.2905, 0.7419, 0.7511], ["O", 0.1384, 0.8576, 0.5687], ["O", 0.7662, 0.0828, 0.6371], ["O", 0.5423, 0.4721, 0.5732], ["O", 0.0518, 0.2861, 0.8017], ["O", 0.5586, 0.7565, 0.7205], ["Al", 0.7867, 0.5257, 0.8927], ["Al", 0.1365, 0.7941, 0.7603], ["O", 0.8672, 0.6638, 0.8646], ["O", 0.3553, 0.2605, 0.5669], ["Al", 0.7551, 0.2026, 0.84], ["Al", 0.7611, 0.796, 0.5364], ["O", 0.28, 0.9698, 0.957], ["O", 0.5125, 0.4235, 0.8074], ["O", 0.3907, 0.977, 0.7154], ["Al", 0.6229, 0.6121, 0.5667], ["O", 0.0942, 0.2954, 0.5513], ["O", 0.918, 0.4308, 0.8809], ["O", 0.8822, 0.3855, 0.5874], ["O", 0.3449, 0.7924, 0.4856], ["O", 0.2962, 0.2783, 0.8244], ["O", 0.7036, 0.9298, 0.5711], ["O", 0.9722, 0.5349, 0.8041], ["O", 0.4286, 0.9172, 0.5611], ["Ga", 0.2301, 0.1847, 0.8715], ["O", 0.9487, 0.9556, 0.6394], ["O", 0.9899, 0.723, 0.64], ["Al", 0.5046, 0.1045, 0.862], ["Al", 0.9895, 0.3079, 0.9086], ["Al", 0.7122, 0.7652, 0.747], ["O", 0.6852, 0.4244, 0.9354], ["Al", 0.5996, 0.0644, 0.7623], ["O", 0.5242, 0.6928, 0.8806], ["O", 0.7774, 0.0281, 0.9519], ["O", 0.5431, 0.9757, 0.8925], ["O", 0.5864, 0.7439, 0.5383], ["Al", 0.6454, 0.1746, 0.6531], ["O", 0.8607, 0.8018, 0.7795], ["O", 0.4724, 0.2649, 0.9536], ["O", 0.4611, 0.448, 0.663], ["O", 0.4855, 0.822, 0.9518], ["O", 0.1849, 0.537, 0.8736], ["O", 0.6089, 0.2323, 0.8717], ["O", 0.1187, 0.6243, 0.9868], ["Al", 0.7288, 0.2575, 0.7378], ["Al", 0.2226, 0.2229, 0.5339], ["O", 0.9718, 0.7814, 0.9513], ["O", 0.0392, 0.6098, 0.5621], ["O", 0.1959, 0.0634, 0.5435], ["Ga", 0.37, 0.1718, 0.6166], ["O", 0.272, 0.5071, 0.5399], ["O", 0.2874, 0.2785, 0.4861], ["O", 0.2069, 0.4903, 0.7834], ["Al", 0.6195, 0.725, 0.9263], ["O", 0.6254, 0.6244, 0.6285], ["Al", 0.0432, 0.9809, 0.5388], ["O", 0.7354, 0.8271, 0.9067], ["O", 0.5366, 0.9682, 0.487], ["O", 0.04, 0.7518, 0.7177], ["Al", 0.9747, 0.2448, 0.581], ["O", 0.7816, 0.621, 0.5539], ["O", 0.2833, 0.4682, 0.9605], ["O", 0.3952, 0.6297, 0.8216], ["O", 0.845, 0.3407, 0.4576], ["O", 0.7749, 0.776, 0.6911], ["O", 0.9379, 0.0897, 0.5642], ["O", 0.6111, 0.1235, 0.9966], ["O", 0.7262, 0.6182, 0.7784], ["O", 0.9719, 0.2233, 0.638], ["O", 0.5351, 0.1189, 0.615], ["Al", 0.12, 0.5743, 0.8263], ["Al", 0.4751, 0.841, 0.5115], ["Al", 0.4267, 0.7783, 0.8438], ["Al", 0.9076, 0.5134, 0.5521], ["O", 0.4028, 0.2835, 0.7449], ["Al", 0.8942, 0.7815, 0.9034], ["Ga", 0.3412, 0.5852, 0.6765], ["O", 0.1173, 0.1288, 0.985], ["O", 0.6083, 0.155, 0.7111], ["O", 0.788, 0.3517, 0.8084], ["O", 0.1226, 0.7328, 0.8151], ["Al", 0.1364, 0.5563, 0.5176], ["Al", 0.9391, 0.3836, 0.8243], ["O", 0.9392, 0.055, 0.7989], ["Al", 0.8651, 0.6622, 0.8081], ["Al", 0.5858, 0.4587, 0.6283], ["O", 0.625, 0.6275, 0.4534], ["O", 0.6664, 0.5126, 0.8536], ["Al", 0.442, 0.2823, 0.8005], ["O", 0.7819, 0.7956, 0.4818], ["O", 0.5827, 0.6361, 0.9772], ["O", 0.4319, 0.4323, 0.8906], ["Al", 0.6261, 0.7529, 0.6658], ["O", 0.3034, 0.8594, 0.871], ["O", 0.1226, 0.0702, 0.8489], ["O", 0.6883, 0.9323, 0.7581], ["Al", 0.9407, 0.045, 0.8571], ["Al", 0.0945, 0.0956, 0.7892], ["O", 0.4997, 0.444, 0.4863], ["Al", 0.7019, 0.9806, 0.9063], ["O", 0.1348, 0.1276, 0.4519], ["Al", 0.8446, 0.9856, 0.5951], ["Al", 0.5598, 0.9664, 0.5924], ["O", 0.77, 0.0421, 0.8593]]}, "definitions": "The barrier for holes is the channel's valence edge less the insulator's, and that for electrons is the insulator's conduction edge less the channel's. By our own rule, the glass's valence edge passes over one filled level for every 20 anions, which in oxides usually puts it 0.2 to 0.7 eV under the highest, and with nitrogen can put it further. Its conduction edge passes over up to as many empty levels that are spread over fewer than ten atoms.", "run_times": ["r²SCAN and HSE06 on the channel's crystal in our DFT code (8 atoms): 26 s on 16 vCPUs (Intel Xeon).", "melt, quench and vibrations of the glass with PET-MAD, 6 runs (125 atoms): 2,882 to 3,469 s each on 4 vCPUs (AMD EPYC).", "r²SCAN relaxation of the glass in our DFT code, 6 runs (125 atoms): 82 to 259 s each on 16 vCPUs (AMD EPYC).", "levels of the glass in our DFT code, once with HSE06 and twice with dielectric-dependent PBE0, 6 runs (125 atoms): 186 to 327 s each on 16 vCPUs (AMD EPYC).", "melt and quench of the insulator on the channel with PET-MAD, 10 runs (239 atoms): 1,036 to 1,414 s each on 16 vCPUs (AMD EPYC).", "r²SCAN relaxation of the stack in our DFT code, 10 runs (239 atoms): 105 to 224 s each on 16 vCPUs (Intel Xeon)."]}